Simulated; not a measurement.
{"material": "amorphous Si₅₈Al₁₅B₁₄Sr₁₃ oxynitride with 36% N", "nominal_atomic_percent": {"Al": 6.09, "B": 5.69, "N": 21.38, "O": 38.0, "Si": 23.56, "Sr": 5.28}, "how_its_cells_were_made": "The learned potential PET-MAD-S 1.6 cooled 6 melts of about 100 atoms (starting temperature 3900 to 4400 K) at 110 to 120 K/ps, with its pressure corrected to DFT's, to 45% of their starting temperature, and then to 300 K in a few ps. VASP, in r²SCAN+rVV10 without spin, then relaxed each glass's atoms and volume at 0 K. Springs kept the hot anions from pairing. So fast a quench leaves more disorder than a real glass has, and the composition may really crystallise or unmix.", "caution": "Some of these results are doubtful; see the notes after them.", "cell": "Number 4 of 6. One cell's values scatter about the glass's.", "atoms_in_the_cell": {"Al": 6, "B": 6, "N": 20, "O": 37, "Si": 22, "Sr": 5}, "structure": {"method": "A learned potential's quench, last relaxed in r²SCAN+rVV10 by our DFT code.", "cubic_cell_side_angstrom": 10.576, "positions_angstrom": {"Al": [[2.25, 7.67, 0.92], [6.7, 1.77, 1.3], [0.37, 0.1, 3.41], [0.5, 2.78, 9.91], [9.34, 0.51, 0.76], [8.13, 1.19, 3.77]], "B": [[7.27, 6.56, 2.2], [6.25, 7.95, 3.89], [10.52, 8.83, 10.12], [4.38, 10.27, 8.54], [8.17, 5.01, 7.99], [5.84, 10.33, 3.06]], "N": [[1.87, 0.26, 2.38], [0.39, 1.1, 0.08], [7.44, 8.74, 7.0], [6.59, 0.9, 2.9], [7.72, 3.4, 1.13], [4.67, 9.84, 2.24], [10.27, 8.37, 8.82], [4.12, 7.71, 0.57], [3.35, 9.63, 8.07], [1.2, 9.03, 0.24], [6.07, 9.36, 4.16], [7.7, 0.8, 0.11], [6.13, 7.4, 2.56], [5.28, 0.52, 9.18], [4.05, 4.07, 7.3], [2.09, 7.9, 6.29], [2.35, 4.58, 2.53], [4.8, 8.4, 6.21], [3.76, 6.86, 8.2], [3.51, 0.01, 4.66]], "O": [[8.37, 0.52, 5.39], [8.13, 4.02, 7.13], [0.55, 5.62, 6.49], [6.78, 2.71, 9.22], [7.83, 7.74, 9.27], [0.8, 6.71, 1.8], [6.62, 7.08, 4.91], [9.32, 9.2, 0.39], [7.45, 5.36, 2.83], [8.14, 6.96, 1.21], [4.68, 4.06, 3.77], [10.51, 8.97, 3.39], [3.11, 0.36, 0.09], [5.84, 0.35, 6.26], [0.72, 6.7, 4.35], [0.9, 0.78, 5.01], [8.3, 3.01, 3.8], [5.03, 2.14, 0.83], [9.74, 7.98, 6.33], [8.96, 5.44, 5.01], [6.58, 8.99, 0.54], [9.47, 0.75, 2.63], [8.84, 6.25, 7.54], [2.45, 8.29, 2.84], [1.32, 3.33, 8.3], [2.68, 1.65, 6.84], [0.75, 4.26, 0.32], [2.44, 2.8, 4.57], [6.05, 6.12, 7.19], [7.84, 0.59, 7.93], [2.84, 5.39, 5.12], [7.91, 5.03, 9.34], [10.04, 4.49, 2.51], [2.37, 6.26, 10.38], [9.44, 3.04, 9.44], [3.39, 2.53, 9.39], [4.92, 5.39, 9.68]], "Si": [[1.75, 6.45, 5.61], [3.86, 6.67, 9.87], [3.09, 4.21, 3.98], [6.97, 1.08, 9.22], [3.44, 8.17, 7.2], [4.95, 9.87, 5.37], [0.91, 4.89, 1.82], [6.26, 7.61, 6.44], [4.7, 5.42, 7.97], [9.69, 6.41, 5.99], [8.81, 7.99, 7.93], [2.48, 1.34, 5.24], [3.15, 9.95, 3.02], [4.2, 1.43, 10.23], [0.88, 7.73, 3.14], [2.92, 2.99, 7.88], [8.47, 4.06, 2.51], [8.0, 3.51, 9.99], [5.32, 8.48, 1.42], [7.4, 10.43, 6.55], [1.62, 0.09, 0.67], [7.95, 8.24, 0.19]], "Sr": [[4.7, 4.51, 1.44], [0.57, 5.79, 8.95], [0.86, 9.82, 7.16], [6.54, 4.5, 5.21], [10.03, 3.3, 5.81]]}}, "density": {"method": "The volume that VASP's r²SCAN+rVV10 gave after the learned potential's quench.", "known_error": "It was 4% from the measured density (root mean square) in 45 oxide glasses and dense films.", "g_per_cm3": 3.03}, "thermal_conductivity": {"method": "Calculated by the harmonic theory of Allen and Feldman, in r²SCAN+rVV10 without spin, by our plane-wave PAW DFT code. That relaxed the cell's atoms again at its volume, to 0.003 eV/Å, and found its force constants by perturbation theory, at 500 eV and Γ. They were interpolated to 4×4×4 wavevectors, with the long-ranged forces of the Born charges. A mode's diffusivity sums its couplings to the others by the heat flux, and we gave that sum's delta function a Gaussian's standard deviation of 1.7 meV, which is four spacings of the lower half of the modes. The modes have Bose–Einstein statistics, and the structure is frozen at every temperature. Anharmonicity, the long free paths of sound waves, any electrons' heat and a film's interfaces are left out.", "known_error": "It usually reads low, and it failed its check on films. For about 55 bulk oxide glasses at room temperature, it gave a median 0.8 of the measured value, and 0.65 to 1.1 for eight in ten. About a quarter of those were measured as diffusivities, which we multiplied by our own heat capacities. For 19 oxide and nitride films the median was 0.8 too, but that range was 0.5 to 1.6, and it predicted the changes between one laboratory's films no better than assuming none. In–Zn and In–Ga–Zn oxides read 0.45 to 0.75, and no oxide of Hf or Zr could be checked. Other temperatures are nearly unchecked, and the cold values can be much lower still, as Si₃N₄'s was at 100 K.", "cautions": ["Some of these results are doubtful; see the notes after them."], "at_300_k_w_per_m_k": 0.947, "along_x_y_and_z_at_300_k_w_per_m_k": [0.925, 0.904, 1.01], "by_temperature_w_per_m_k": {"100 K": 0.405, "150 K": 0.606, "200 K": 0.755, "250 K": 0.865, "300 K": 0.947, "400 K": 1.06, "500 K": 1.12, "600 K": 1.17}, "notes_on_the_results": {"cautions": ["In this cell, some interpolated modes away from Γ are imaginary, and are left out."]}}, "dielectric_response": {"method": "Perturbation theory in r²SCAN+rVV10 by our DFT code, on a shifted 2×2×2 mesh, with the ions' part from the harmonic modes at Γ. One soft mode can dominate that part in a cell.", "known_error": "These weren't themselves checked against measurements. In 356 oxide cells both constants were a median 2% above those of a method in VASP, whose static constant erred by about 25% against measured oxides. That one was 1.6 to 1.8 times too high for five of nine films with much La or Zr, and only 0.4 to 0.6 of the four highest measured constants, those of Nb₂O₅, SrTa₂O₆, LaLuO₃ and a bismuth borate.", "electronic_dielectric_constant": 3.01, "static_dielectric_constant": 8.15, "mean_born_charges_e": {"Al": 2.68, "B": 2.03, "N": -2.15, "O": -1.85, "Si": 3.21, "Sr": 2.54}}, "notes_on_the_results": {"caution": ["In this cell, as last relaxed in r²SCAN+rVV10 by our DFT code, boron has only two neighbours within 2 Å at 1 of 6 sites. The learned potential's fast quench often leaves such atoms, which a real glass needn't have. In r²SCAN+rVV10, cells with them typically have a harmonic mode at 1,800 to 2,100 cm⁻¹, which cells without them lack."]}, "run_times": ["r²SCAN+rVV10 relaxation, perturbation theory with a field and Allen–Feldman sums in our DFT code (96 atoms): 348 s on 16 vCPUs (AMD EPYC)."]}